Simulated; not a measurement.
{"formula": "Nd3S4", "space_group": "I-43d", "property": "orbital make-up of the electronic states", "method": {"name": "r²SCAN, with Löwdin's projections of the states", "program": "our DFT code", "known_error": "In our tests on 61 crystals, our DFT code and VASP agreed within 0.05 eV on a centre and 1 point on a share nine times in ten, but another choice of orbitals often changes a share by 10 to 60% of itself, and typically moves a centre by 0.1 eV, or by 0.3 for an early metal's d and 0.7 for a metal's p."}, "notes": ["Our DFT code projects the states on free atoms' orbitals, made orthogonal by Löwdin's method, and our own script averages over energy, so counts and shares are approximate.", "A shell's centre is the mean energy of the middle 80% of its filled states, over all its element's atoms, and its marks are the means around their 10% and 90% points. Its count includes its share of the bonds, so a formally empty shell has one too.", "Energies are from the Fermi level, and states are counted down to −17 eV. A shell may have gaps between its marks, so its centre is a mean and needn't be a level. Weight in a distant band can pull a mark far out, and the centre too.", "Densities of states are of both spins, and are converged to about 5%, except beside narrow peaks and in dips. Those at the Fermi level are averaged over about 0.1 eV, so beside a steep edge they take in its tail.", "The rest of the states lies in shells that aren't named, such as most elements' outer s, or in no orbital, as between the atoms. Most metals' empty p shells aren't projected on, so their neighbours' counts and shares take in part of that weight.", "The d shell of Nd is wide enough to take in part of the neighbours' states, so its weight in the filled states and at the Fermi level can be too high.", "The remaining notes are on the crystal's structure and ground state.", "Nd is calculated as trivalent, with its 4f electrons held in the core, so their moment and levels are left out. Its PAW file is pslibrary's, regenerated with an added f projector that was set by agreement with VASP."], "caution": "The crystal's structure or ground state is in some doubt; see the notes after the results.", "structure": {"cell": {"a": 8.588}, "sites": [["Nd", "12a", 0.375, 0, 0.25], ["S", "16c", 0.0739, 0.0739, 0.0739]], "relaxed_in": "r²SCAN", "starting_structure": "a calculated one from the Materials Project"}, "values": {"filled_shells": {"Nd 5d": {"electrons_per_atom": 2.0, "centre_eV": null, "lower_mark_eV": null, "upper_mark_eV": -0.8}, "S 3p": {"electrons_per_atom": 4.7, "centre_eV": -4.79, "lower_mark_eV": -6.2, "upper_mark_eV": -3.4}}, "states_at_the_fermi_level_per_eV_per_atom": 0.69, "mean_states_per_eV_per_atom_in_ranges_from_the_fermi_level": {"−1.5 to 0 eV": 0.096, "−0.3 to 0 eV": 0.4, "0 to 0.3 eV": 0.97, "0 to 1.5 eV": 0.65}, "shares_at_the_fermi_level_percent": {"Nd 5d": 81, "S 3p": 10, "the rest": 9}, "states_at_the_fermi_level_per_eV_per_atom_of_its_element": {"Nd 5d": 1.3, "S 3p": 0.12}}, "ground_state": {"method": "r²SCAN", "program": "our DFT code", "energy_above_hull_meV_per_atom": 39, "magnetic_order_without_4f_moments": "none"}, "notes_on_the_results": {"notes": ["Part of Nd 5d lies far down, among the s bands, which pull its lower mark down to −12.4 eV, and can pull its centre too, which comes out at −5.16 eV, so neither is given as a value.", "Within 1.5 eV of the Fermi level the density of states, per eV and atom and averaged over about 0.1 eV, is highest (1.15) at +0.30 eV. It stays above half of that from −0.08 to +0.42 eV. Unaveraged, it is under 0.002, as in a gap or a very light band, from about −2.94 to −0.69 eV.", "The remaining notes are on the crystal's structure and ground state.", "Learned potentials relaxed some other structures of this formula and put them higher, and DFT didn't calculate them, so one may still be lower."]}, "run_times": {"this_property": ["Our DFT code, r²SCAN single point with density of states (14 atoms, 6×6×6 k-mesh, 11×11×11 k-mesh for the density of states): 28 s on 16 vCPUs (AMD EPYC)."]}}